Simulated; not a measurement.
{"formula": "LiFeO2", "space_group": "I4_1/amd", "property": "infrared spectrum", "method": {"name": "r²SCAN+U (U = 2.5 eV on Fe), from the harmonic vibrations at Γ and the Born charges, with those charges from Berry phases, and with the electronic permittivity in HSE06", "program": "dft", "known_error": "In our tests of r²SCAN on 200 measured infrared and Raman lines of 41 crystals, half of the frequencies were within 1.6% and nine in ten within 7%, soft ones worst, but no intensity was compared with a measurement; none of those tests was on a magnet."}, "notes": ["In our tests HSE06's electronic permittivity was 5% below the measured one in MnO, and 7 to 25% below PBEsol+U's in four oxides.", "Only a few kinds of bond are examined in naming a mode's motion, so it may also stretch others.", "The magnetic order has less symmetry than the atoms, and the modes are averaged over its domains, so any splitting that it causes is left out.", "The lines are at their harmonic, transverse frequencies. Stability away from Γ wasn't calculated. Intensities are areas, averaged over directions and for a mole of the formula as it's written. A relative one has the largest as 100, and is null where symmetry forbids the line. Brackets give the direction of the field that is absorbed. Only the main shares of the kinetic energy are given.", "The remaining notes are on the crystal's structure and ground state.", "In our tests on oxides, the gap in r²SCAN with a U missed measured ones by 0.5 eV on average, and was about as often too wide as too narrow.", "r²SCAN+U can choose the wrong magnetic order, or give one to a crystal that really has none."], "values": {"infrared_active_lines": 5, "strongest_line_cm-1": 295, "its_intensity_km_per_mol": 1457, "total_intensity_km_per_mol": 3646, "highest_polar_longitudinal_frequency_cm-1": 704, "lines": [{"frequency_cm-1": 146, "symmetry": "A2u (∥ c)", "relative_intensity": 33, "raman_active": false, "kinetic_energy": "Li 86%", "motion": "stretches Li–O"}, {"frequency_cm-1": 193, "symmetry": "Eg", "relative_intensity": null, "raman_active": true, "kinetic_energy": "Fe 90%"}, {"frequency_cm-1": 200, "symmetry": "B1g", "relative_intensity": null, "raman_active": true, "kinetic_energy": "Li 69%, Fe 20%", "motion": "stretches Li–O"}, {"frequency_cm-1": 295, "symmetry": "Eu (⊥ c)", "relative_intensity": 100, "raman_active": false, "kinetic_energy": "O 59%, Fe 38%", "motion": "stretches Fe–O"}, {"frequency_cm-1": 329, "symmetry": "Eg", "relative_intensity": null, "raman_active": true, "kinetic_energy": "O 88%"}, {"frequency_cm-1": 331, "symmetry": "B1g", "relative_intensity": null, "raman_active": true, "kinetic_energy": "Fe 79%, Li 20%"}, {"frequency_cm-1": 357, "symmetry": "A2u (∥ c)", "relative_intensity": 41, "raman_active": false, "kinetic_energy": "O 52%, Fe 41%", "motion": "stretches Fe–O"}, {"frequency_cm-1": 412, "symmetry": "A1g", "relative_intensity": null, "raman_active": true, "kinetic_energy": "O 100%", "motion": "stretches Fe–O"}, {"frequency_cm-1": 442, "symmetry": "Eu (⊥ c)", "relative_intensity": 39, "raman_active": false, "kinetic_energy": "Li 90%", "motion": "stretches Li–O"}, {"frequency_cm-1": 448, "symmetry": "B2u", "relative_intensity": null, "raman_active": false, "kinetic_energy": "O 100%", "motion": "stretches Fe–O"}, {"frequency_cm-1": 450, "symmetry": "Eg", "relative_intensity": null, "raman_active": true, "kinetic_energy": "Li 91%", "motion": "stretches Li–O"}, {"frequency_cm-1": 472, "symmetry": "Eu (⊥ c)", "relative_intensity": 37, "raman_active": false, "kinetic_energy": "O 99%", "motion": "stretches Fe–O"}, {"frequency_cm-1": 528, "symmetry": "B1g", "relative_intensity": null, "raman_active": true, "kinetic_energy": "O 88%", "motion": "stretches Fe–O"}, {"frequency_cm-1": 534, "symmetry": "Eg", "relative_intensity": null, "raman_active": true, "kinetic_energy": "O 97%", "motion": "stretches Fe–O"}]}, "structure": {"origin_choice": 2, "cell": {"a": 4.05, "c": 8.733}, "sites": [["Li", "4a", 0, 0.75, 0.125], ["Fe", "4b", 0, 0.25, 0.375], ["O", "8e", 0, 0.25, 0.1433]], "relaxed_in": "r²SCAN+U (U = 2.5 eV on Fe)", "starting_structure": "a calculated one from the Materials Project"}, "ground_state": {"method": "r²SCAN+U", "program": "dft", "energy_above_hull_meV_per_atom": 0, "magnetic_order": "antiferromagnetic"}, "notes_on_the_results": {"notes": ["By symmetry, the optical modes are A1g + 3B1g + 4Eg, seen in Raman spectra alone; 2A2u + 3Eu, seen in infrared spectra alone; and B2u, seen in neither.", "The Born charges, as means over directions and each element's atoms, are 1.06 for Li, 3.81 for Fe and −2.44 for O. A line's dipole needn't follow from the mean Born charges, since their principal values run from −3.46 to −1.51 for O."]}, "run_times": {"this_property": ["r²SCAN+U finite-difference Γ-point phonons with their ground state (16 atoms, 5×5×5 k-mesh, spin-polarised): 3.3 min on 16 vCPUs (Intel Xeon).", "r²SCAN+U single point with Berry-phase polarisation, 13 runs (16 atoms, 180 k-points, spin-polarised): 6 to 27 s each on 16 vCPUs, summing to 3.9 min.", "HSE06 single point (16 atoms, 36 k-points, spin-polarised): 24 s on 16 vCPUs (Intel Xeon).", "HSE06 DFPT permittivity and Born charges with their ground state (16 atoms, 36 k-points, further k-points of its own for the field's response, spin-polarised): 8.1 min on 16 vCPUs (Intel Xeon).", "Together these used 4.2 vCPU-hours."]}}